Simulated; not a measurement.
{"formula": "Mg2AgAu4Zn", "space_group": "P4/mmm", "property": "relaxed structure and formation energy", "method": {"name": "r²SCAN", "program": "dft", "known_error": "On alloys and other crystals with few anions or none in our tests, it missed measured formation enthalpies by 0.05 eV per atom and volumes by 1.5% on average. Its competing phases and elements may have used any of our builds. Put on one zero, their energies agreed within 0.13 meV per atom in nine of ten, but about one magnetic run in fifty ended in another state."}, "notes": ["A learned potential took the relaxation's first steps, and DFT finished it. No distortion of lower symmetry was looked for, except any that an order of spins or orbitals brings, so the crystal may be unstable against one.", "The values with spin–orbit coupling rest on a further run, with no atom moved. All the others leave it out.", "The hull is built from a list of measured and predicted phases of these elements, in the same method. Most of those were relaxed by a learned potential and then loosely by DFT, which in a few left the potential's cell as it was.", "In our tests the cohesive energies of 22 transition metals missed by 0.4 eV per atom on average, and a compound carries its elements' errors in proportion.", "The states at the Fermi level are averaged over about 0.1 eV.", "A label such as Mg1 counts that element's sites, in the structure's order.", "The formation energy is relative to hcp Mg, fcc Ag, fcc Au and hcp Zn.", "Our list of phases has no other structure of this formula, so none was compared."], "values": {"formation_energy_eV_per_atom": -0.392, "energy_above_hull_meV_per_atom": 4, "cohesive_energy_eV_per_atom": 3.07, "band_gap_eV": 0.0, "states_at_fermi_level_per_eV_per_atom": 0.25, "unenhanced_sommerfeld_coefficient_mJ_per_K2_per_mol_of_atoms": 0.6, "density_g_per_cm3": 12.37, "volume_Å3_per_atom": 16.94, "magnetic_order": "none", "formation_energy_with_spin_orbit_eV_per_atom": -0.395, "band_gap_with_spin_orbit_eV": 0.0, "states_at_fermi_level_with_spin_orbit_per_eV_per_atom": 0.26, "dimensions_of_bonding": 3, "is_polar": false, "nearest_neighbours_Å": {"Au–Zn": 2.75, "Mg–Au": 2.75, "Ag–Au": 2.87}, "neighbours": {"Mg1": "8 Au at 2.75 Å and 4 Zn at 3.12 Å", "Mg2": "8 Au at 2.87 Å and 4 Ag at 3.12 Å", "Ag": "8 Au at 2.87 Å and 4 Mg at 3.12 Å", "Au": "4 Mg (2 at 2.75 and 2 at 2.87 Å), 2 Zn at 2.75 Å, 2 Ag at 2.87 Å and 4 Au at 3.12 Å", "Zn": "8 Au at 2.75 Å and 4 Mg at 3.12 Å"}, "lowest_mixture_of_other_formulas": [{"formula": "Mg2Au3", "space_group": "I4/mmm", "share_of_atoms": 0.625, "formation_energy_eV_per_atom": -0.533, "structure_is_from": "Alexandria"}, {"formula": "AgAuZn", "space_group": "P6_3/mmc", "share_of_atoms": 0.375, "formation_energy_eV_per_atom": -0.169, "structure_is_by_analogy": true}], "energy_above_that_mixture_meV_per_atom": 4}, "structure": {"cell": {"a": 4.415, "c": 6.95}, "sites": [["Mg", "1a", 0, 0, 0], ["Mg", "1d", 0.5, 0.5, 0.5], ["Ag", "1b", 0, 0, 0.5], ["Au", "4i", 0, 0.5, 0.2355], ["Zn", "1c", 0.5, 0.5, 0]], "relaxed_in": "r²SCAN", "before_relaxation": {"source": "a calculated one from the Open Quantum Materials Database", "space_group": "P4/mmm", "cell": {"a": 4.564, "c": 6.703}, "sites": [["Mg", "1a", 0, 0, 0], ["Mg", "1d", 0.5, 0.5, 0.5], ["Ag", "1b", 0, 0, 0.5], ["Au", "4i", 0, 0.5, 0.2372], ["Zn", "1c", 0.5, 0.5, 0]]}}, "notes_on_the_results": {"notes": ["No lower state came from starting with parallel spins."]}, "run_times": {"relaxation_and_ground_state": ["The learned potential PET-MAD, first guess at the structure, which DFT may not use (8 atoms): 11 s on 4 vCPUs (Intel Xeon).", "r²SCAN single point, 5 runs (8 atoms): from 7 s (64 k-points, spin-polarised) to 12 s (640 k-points) on 4 vCPUs (AMD EPYC), summing to 50 s.", "r²SCAN relaxation (8 atoms, 256 k-points, 6 steps): 17 s on 4 vCPUs (AMD EPYC).", "r²SCAN single point with band energies (8 atoms, 384 k-points, bands at 165 k-points): 18 s on 4 vCPUs (AMD EPYC).", "r²SCAN single point with density of states (8 atoms, 245 k-points, 1,960-point k-mesh for the density of states): 15 s on 4 vCPUs (AMD EPYC).", "r²SCAN+SOC single point with density of states (8 atoms, 245 k-points, 1,960-point k-mesh for the density of states): 23 s on 16 vCPUs (AMD EPYC).", "Together these used 14 vCPU-minutes."]}}